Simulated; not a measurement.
{"formula": "Ru3Be17", "space_group": "Im-3", "property": "Bader charges", "method": {"name": "r²SCAN, with Bader's analysis of the density", "program": "our DFT code", "known_error": "In our tests on over 100 crystals, our DFT code's and VASP's mean charges of an element differed by 0.01 e in the median, and by about 0.3 e at most, in perchlorates, where our DFT code's match a calculation with all the electrons."}, "notes": ["A Bader charge is not an oxidation state: in a salt it's usually smaller, and in an alloy it also counts how the atoms share the space.", "Our own script averages the atoms' charges, and gives any maximum of the density on a bond between two like atoms of a non-metal or metalloid to those atoms.", "Electrons between the atoms, as in an electride, count as an atom's unless the density has a maximum there."], "caution": "Some of these results are doubtful; see the notes after them.", "values": {"mean_charges_e": {"Ru": -6.32, "Be": null}, "mean_basin_volumes_Å3": {"Ru": 38.4, "Be": 2.8}, "electrons_outside_the_atoms_per_formula_unit": null}, "structure": {"cell": {"a": 11.293}, "sites": [["Ru", "24g", 0, 0.1882, 0.3013], ["Be", "12d", 0.4024, 0, 0], ["Be", "12e", 0.1949, 0, 0.5], ["Be", "16f", 0.1654, 0.1654, 0.1654], ["Be", "24g", 0, 0.2316, 0.0938], ["Be", "24g", 0, 0.4046, 0.3491], ["Be", "48h", 0.1138, 0.3418, 0.2012]], "relaxed_in": "r²SCAN", "starting_structure": "a calculated one from the Materials Project"}, "ground_state": {"method": "r²SCAN", "program": "our DFT code", "energy_above_hull_meV_per_atom": 0, "magnetic_order": "none"}, "notes_on_the_results": {"notes": ["The density has maxima away from the nuclei, whose 4.51 electrons per formula unit belong to no atom.", "Some are so faint that a small change of the density could remove them. Be has +1.38 e with them and about +1.11 without, so its charge is not settled.", "The basins leave out 10% of the cell, where the density is under 0.001 electrons per bohr³ or belongs to no atom."]}, "run_times": {"this_property": ["Our DFT code, r²SCAN single point with Bader charges (80 atoms, 5×5×5 k-mesh): 4.4 min on 16 vCPUs (AMD EPYC)."]}}